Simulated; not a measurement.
{"formula": "MnGe6Se8", "space_group": "R-3", "property": "band gap", "method": {"name": "HSE06, without phonons or spin–orbit coupling", "program": "dft", "known_error": "In our tests on 44 magnetic insulators of 3d metals, HSE06 missed the measured gap, mostly an edge of absorption, by 0.7 eV on average, and was usually too wide."}, "notes": ["HSE06 can hold up moments and open a false gap in a compound that is really a metal, as many with one d electron or a mixed valence are.", "Coordinates of k are in the reciprocal axes of the conventional cell.", "The remaining notes are on the crystal's structure and ground state.", "r²SCAN+rVV10 can choose the wrong magnetic order, or give one to a crystal that really has none."], "caution": "The crystal's structure or ground state is in some doubt; see the notes after the results.", "values": {"band_gap_eV": 0.1, "gap_type": "direct", "valence_top_at": "zone-boundary point k = (0, 0, 1.5)", "conduction_bottom_at": "zone-boundary point k = (0, 0, 1.5)", "least_direct_gap_eV": 0.1}, "structure": {"cell": {"a": 9.077, "c": 15.545}, "sites": [["Mn", "3a", 0, 0, 0], ["Ge", "18f", 0.0018, 0.2446, 0.366], ["Se", "6c", 0, 0, 0.2862], ["Se", "18f", 0.03, 0.7823, 0.0904]], "relaxed_in": "r²SCAN+rVV10", "starting_structure": "a calculated one from the Alexandria database"}, "ground_state": {"method": "r²SCAN+rVV10", "program": "dft", "energy_above_hull_meV_per_atom": 110, "band_gap_eV": 0.14, "magnetic_order": "ferromagnetic"}, "notes_on_the_results": {"notes": ["Both edges belong to the majority spin.", "The remaining notes are on the crystal's structure and ground state.", "Calculated moments can open a gap as narrow as this crystal's in one that is really a metal, as r²SCAN's do in TaSe₂, though a real gap may also be wider."]}, "run_times": {"this_property": ["HSE06 single point with band energies, 4 runs (15 atoms, 3×3×3 k-mesh, spin-polarised): from 65 s (bands at 5 k-points) to 83 s (bands at 3 k-points) on 16 vCPUs (AMD EPYC), summing to 4.9 min.", "PBEsol+U single point, 6 runs (15 atoms, 9 k-points, spin-polarised): 5 to 16 s each on 4 vCPUs (AMD EPYC), summing to 65 s.", "PBEsol+U search for the lowest filling of the orbitals (15 atoms, 9 k-points, spin-polarised, light settings): 12 s on 4 vCPUs (AMD EPYC).", "Together these used 84 vCPU-minutes."]}}